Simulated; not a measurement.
{"formula": "Rb3Tb2DyO6", "space_group": "C2/m", "property": "orbital make-up of the electronic states", "method": {"name": "r²SCAN, with Löwdin's projections of the states", "program": "our DFT code", "known_error": "In our tests on 61 crystals, our DFT code and VASP agreed within 0.05 eV on a centre and 1 point on a share nine times in ten, but another choice of orbitals often changes a share by 10 to 60% of itself, and typically moves a centre by 0.1 eV, or by 0.3 for an early metal's d and 0.7 for a metal's p."}, "notes": ["Our DFT code projects the states on free atoms' orbitals, made orthogonal by Löwdin's method, and our own script averages over energy, so counts and shares are approximate.", "A shell's centre is the mean energy of the middle 80% of its filled states, over all its element's atoms, and its marks are the means around their 10% and 90% points. Its count includes its share of the bonds, so a formally empty shell has one too.", "What a shell has below the lowest energy that is counted, as in the 2s bands of N, O and F, is left out, so its count can be short.", "Energies are from the valence-band top, and states are counted down to −12 eV, or −17 for Rb 4p. A shell may have gaps between its marks, so its centre is a mean and needn't be a level. Weight in a distant band can pull a mark far out, and the centre too.", "The shares of the highest filled and the lowest empty state are means over any states that are degenerate with them. Those within 0.3 eV can differ, since a flatter band nearby can outweigh that state.", "The d shells of Tb and Dy are wide enough to take in part of the neighbours' states, so their weight in the filled states can be too high.", "These states are calculated without spin–orbit coupling, which would split Rb 4p.", "The remaining notes are on the crystal's structure and ground state.", "Tb and Dy are calculated as trivalent, with their 4f electrons held in the core, so those moments and levels are left out. Their PAW files are pslibrary's, regenerated with an added f projector that was set by agreement with VASP.", "Tb's filled 4f level can really lie above the anions' bands, and narrow the gap greatly.", "The gap in r²SCAN is usually too narrow, unless a real 4f level lies inside it."], "caution": "Some of these results are doubtful; see the notes after them.", "structure": {"cell": {"a": 6.051, "b": 10.481, "c": 6.819, "beta": 107.21}, "sites": [["Rb", "2a", 0, 0, 0], ["Rb", "4g", 0, 0.3335, 0], ["Tb", "4h", 0, 0.1667, 0.5], ["Dy", "2d", 0, 0.5, 0.5], ["O", "4i", 0.2271, 0, 0.6764], ["O", "8j", 0.2247, 0.3341, 0.6764]], "relaxed_in": "r²SCAN", "starting_structure": "a calculated one from the Alexandria database"}, "values": {"filled_shells": {"Rb 4p": {"electrons_per_atom": 5.9, "centre_eV": -9.98, "lower_mark_eV": -10.8, "upper_mark_eV": -9.6}, "Tb 5d": {"electrons_per_atom": 1.3, "centre_eV": -1.59, "lower_mark_eV": -2.4, "upper_mark_eV": -0.7}, "Dy 5d": {"electrons_per_atom": 1.3, "centre_eV": -1.58, "lower_mark_eV": -2.4, "upper_mark_eV": -0.7}, "O 2p": {"electrons_per_atom": 5.1, "centre_eV": -1.03, "lower_mark_eV": -2.0, "upper_mark_eV": -0.2}}, "shares_within_0.3_eV_of_the_valence_band_top_percent": {"O 2p": 95, "Tb 5d": 1, "the rest": 4}, "shares_within_0.3_eV_of_the_conduction_band_bottom_percent": {"Tb 5d": 34, "Dy 5d": 15, "O 2p": 5, "the rest": 45}, "shares_of_the_highest_filled_state_percent": {"O 2p": 98, "the rest": 2}, "shares_of_the_lowest_empty_state_percent": {"Tb 5d": 35, "Dy 5d": 16, "O 2p": 4, "the rest": 45}}, "ground_state": {"method": "r²SCAN", "program": "our DFT code", "energy_above_hull_meV_per_atom": 0, "magnetic_order_without_4f_moments": "none"}, "notes_on_the_results": {"notes": ["The highest energy at which Rb 4p holds most of the states is −9.38 eV, and the next band begins 6.65 eV above that.", "The rest of the states lies in shells that aren't named, such as most elements' outer s, or in no orbital, as between the atoms. At the conduction-band bottom it is so large that the named shells are a poor description. Most metals' empty p shells aren't projected on, so their neighbours' counts and shares take in part of that weight."]}, "run_times": {"this_property": ["Our DFT code, r²SCAN single point with density of states (12 atoms, 100 k-points, 1,089-point k-mesh for the density of states): 29 s on 16 vCPUs (Intel Xeon)."]}}